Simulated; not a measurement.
{"formula": "Co4SnSe8", "space_group": "F-43m", "property": "relaxed structure and formation energy", "method": {"name": "r²SCAN", "program": "dft", "known_error": "On compounds other than oxides and halides in our tests, it missed measured formation enthalpies by 0.06 eV per atom and volumes by 1.6% on average. Its competing phases and elements may have used any of our builds. Put on one zero, their energies agreed within 0.13 meV per atom in nine of ten, but about one magnetic run in fifty ended in another state."}, "notes": ["A learned potential took the relaxation's first steps, and DFT finished it. No distortion of lower symmetry was looked for, except any that an order of spins or orbitals brings, so the crystal may be unstable against one.", "The values with spin–orbit coupling rest on a further run, with no atom moved. All the others leave it out.", "The hull is built from a list of measured and predicted phases of these elements, in the same method. Most of those were relaxed by a learned potential and then loosely by DFT, which in a few left the potential's cell as it was.", "In our tests the cohesive energies of 22 transition metals missed by 0.4 eV per atom on average, and a compound carries its elements' errors in proportion.", "A label such as Se1 counts that element's sites, in the structure's order.", "Our list of phases has no other structure of this formula, so none was compared.", "With spin–orbit coupling a gap in r²SCAN is usually too narrow, so it needn't be nearer the real one than the gap without."], "caution": "Some of these results are doubtful; see the notes after them.", "structure": {"cell": {"a": 10.283}, "sites": [["Co", "16e", 0.3809, 0.3809, 0.3809], ["Sn", "4a", 0, 0, 0], ["Se", "16e", 0.1432, 0.1432, 0.1432], ["Se", "16e", 0.6081, 0.6081, 0.6081]], "relaxed_in": "r²SCAN", "before_relaxation": {"source": "a calculated one from the Alexandria database", "space_group": "F-43m", "cell": {"a": 10.378}, "sites": [["Co", "16e", 0.3807, 0.3807, 0.3807], ["Sn", "4a", 0, 0, 0], ["Se", "16e", 0.1449, 0.1449, 0.1449], ["Se", "16e", 0.6065, 0.6065, 0.6065]]}}, "values": {"formation_energy_eV_per_atom": -0.327, "energy_above_hull_meV_per_atom": 32, "cohesive_energy_eV_per_atom": 3.59, "band_gap_eV": 0.51, "gap_is_direct": false, "least_direct_gap_eV": 0.59, "density_g_per_cm3": 6.02, "volume_Å3_per_atom": 20.91, "magnetic_order": "none", "formation_energy_with_spin_orbit_eV_per_atom": -0.326, "band_gap_with_spin_orbit_eV": 0.41, "least_direct_gap_with_spin_orbit_eV": 0.46, "dimensions_of_bonding": 3, "is_polar": false, "nearest_neighbours_Å": {"Co–Se": 2.34, "Sn–Se": 2.55}, "neighbours": {"Co": "6 Se (3 at 2.34 and 3 at 2.47 Å) [CoSe₆ octahedron, angles 78 to 99°]", "Sn": "4 Se at 2.55 Å [SnSe₄ tetrahedron]", "Se1": "3 Co at 2.47 Å and 1 Sn at 2.55 Å", "Se2": "3 Co at 2.34 Å"}, "shortest_distances_of_other_pairs_Å": {"Co–Co": 3.46}, "lowest_mixture_of_other_formulas": [{"formula": "Co3Se4", "space_group": "Fd-3m", "share_of_atoms": 0.538, "formation_energy_eV_per_atom": -0.339, "structure_is_from": "the Materials Project"}, {"formula": "CoSe2", "space_group": "Pnnm", "share_of_atoms": 0.231, "formation_energy_eV_per_atom": -0.335, "structure_is_from": "the Materials Project"}, {"formula": "SnSe2", "space_group": "P-3m1", "share_of_atoms": 0.231, "formation_energy_eV_per_atom": -0.426, "structure_is_from": "the Materials Project"}], "energy_above_that_mixture_meV_per_atom": 32}, "notes_on_the_results": {"notes": ["With a gap as narrow as this crystal's, r²SCAN can put the wrong valley lowest, as it does in Ge.", "Through its 6 Se, Co shares edges with 6 Co, and corners with 3 Sn. Through its 4 Se, Sn shares corners with 12 Co.", "The formation energy is relative to ferromagnetic fcc Co (lower in r²SCAN than its usual form), grey Sn and trigonal Se.", "No lower state came from starting with parallel or opposed spins.", "The band gap is indirect, from a point near k = (0.33, 0.33, 0) to X. The least direct gap lies at Γ. Here k is in the reciprocal axes of the conventional cell.", "At its size, the gap in r²SCAN is typically 20 to 40% too narrow, by our tests, and can be under half the real one."]}, "run_times": {"relaxation_and_ground_state": ["The learned potential PET-OMat, first guess at the structure, which DFT may not use (13 atoms): 12 s on 4 vCPUs (Intel Xeon).", "r²SCAN single point, 7 runs (13 atoms): from 10 s (4×4×4 k-mesh, light settings) to 51 s (6×6×6 k-mesh, spin-polarised, light settings) on 4 vCPUs (AMD EPYC), summing to 2.4 min.", "r²SCAN single point, 4 runs (spin-polarised, light settings): from 37 s (13 atoms, 6×6×6 k-mesh) to 69 s (26 atoms, 108 k-points) on 16 vCPUs (AMD EPYC), summing to 3.5 min.", "r²SCAN relaxation (13 atoms, 4×4×4 k-mesh, 6 steps): 23 s on 4 vCPUs (AMD EPYC).", "r²SCAN single point with band energies, 2 runs (13 atoms, 5×5×5 k-mesh): 27 s (bands at 15 k-points) and 35 s (bands at 33 k-points) on 4 vCPUs (AMD EPYC).", "r²SCAN+SOC single point with band energies, 2 runs (13 atoms, 4×4×4 k-mesh): 23 s (bands at 8 k-points) and 26 s (with a search for the band edges over many further k-points) on 16 vCPUs (AMD EPYC).", "Together these used 86 vCPU-minutes."]}}